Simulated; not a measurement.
{"formula": "ScAl7N8", "space_group": "Cm", "property": "core-level shift in X-ray photoemission", "of": {"line": "Al 2p", "reference": "aluminium, in space group 225"}, "method": {"name": "r²SCAN without spin–orbit coupling, with a core electron taken out of one atom in a supercell of 64 atoms, and the valence electrons relaxed (ΔSCF). Our own script subtracts the reference crystal's result", "program": "VASP 6.6.1, with our DFT code and pydefect 0.10.1 for a charged supercell's images", "known_error": "In our tests on 31 lines of mostly covalent crystals with a gap and no oxygen or halogen, it missed the measured shifts by 0.3 eV on average, usually too high, and by about 0.9 in diamond, AlN and ZnS, while in ionic oxides most shifts were about 1 eV too high."}, "notes": ["The hole leaves the supercell charged. The screening part includes a correction of +0.52 eV for its periodic images, with the electrons' permittivity of 4.5 to 4.6 that our DFT code gives in r²SCAN.", "Counted from the valence band's top, as the known error's measurements of such crystals are too, a shift tells as much of that top as of the atom's charge. Counted from the Fermi level, as most spectra are, the line would lie higher by up to that top's real distance from the conduction band. The top is r²SCAN's, whose error differs between kinds of state, so a small shift between two crystals with unlike tops may be the functional's.", "The sites of Al are numbered as the structure lists them, and a value without a site is the mean over its atoms.", "A positive shift is a higher binding energy than the reference's. The initial-state part is from the level's depth in the ground state, and the screening part is positive where the hole is screened less well than in the reference. Satellites, vibrations and surfaces are left out.", "The level's depth is from the crystal's own cell, and the screening part from two runs of the supercell with the same settings, with the hole and without. There the hole's atom is a species of its own, and the others may have softer PAW files.", "The reference was calculated at its measured structure.", "The remaining notes are on the crystal's structure and ground state.", "The gap in r²SCAN is typically 20 to 30% too narrow, by our tests."], "values": {"binding_energy_from_the_valence_band_top_eV": 71.31, "binding_energy_shift_eV": -1.39, "initial_state_part_eV": -3.17, "screening_part_eV": 1.78, "binding_energy_from_the_valence_band_top_by_site_eV": {"Al1": 71.41, "Al2": 71.37, "Al3": 71.35, "Al4": 71.18, "Al5": 71.33}, "binding_energy_shift_by_site_eV": {"Al1": -1.29, "Al2": -1.33, "Al3": -1.35, "Al4": -1.52, "Al5": -1.37}, "initial_state_part_by_site_eV": {"Al1": -3.08, "Al2": -3.1, "Al3": -3.14, "Al4": -3.3, "Al5": -3.14}, "screening_part_by_site_eV": {"Al1": 1.79, "Al2": 1.77, "Al3": 1.8, "Al4": 1.78, "Al5": 1.78}, "counted_from": "the valence band's top", "reference_counted_from": "the Fermi level"}, "structure": {"cell": {"a": 10.037, "b": 6.321, "c": 7.426, "beta": 132.42}, "sites": [["Sc", "2a", 0, 0, 0], ["Al", "2a", 0.0914, 0, 0.6677], ["Al", "2a", 0.5068, 0, 0.0055], ["Al", "2a", 0.5827, 0, 0.6645], ["Al", "4b", 0.2544, 0.253, 0.5017], ["Al", "4b", 0.3413, 0.2476, 0.1728], ["N", "2a", 0.2063, 0, 1.0004], ["N", "2a", 0.2828, 0, 0.6683], ["N", "2a", 0.7004, 0, 0.0034], ["N", "2a", 0.762, 0, 0.6476], ["N", "4b", 0.0329, 0.2643, 0.1804], ["N", "4b", 0.4455, 0.2523, 0.5033]], "relaxed_in": "r²SCAN", "starting_structure": "an ordered model of a disordered alloy, made by putting other elements into a structure from the Materials Project or the Crystallography Open Database and relaxing it with the learned potential PET-OMat"}, "ground_state": {"method": "r²SCAN", "program": "our DFT code", "energy_above_hull_meV_per_atom": 84, "magnetic_order": "none"}, "run_times": {"this_property": ["Our DFT code, r²SCAN DFPT permittivity and Born charges with their ground state (16 atoms, 63 k-points, further k-points of its own for the field's response): 11 s on 16 vCPUs (AMD EPYC).", "pydefect, image-charge correction: 1 s on 4 vCPUs (Intel Xeon).", "Its runs, timed or not, include those on its reference."]}}